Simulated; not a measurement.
{"formula": "YMg", "space_group": "P4/nmm", "property": "relaxed structure and formation energy", "method": {"name": "r²SCAN", "program": "dft", "known_error": "On alloys and other crystals with few anions or none in our tests, it missed measured formation enthalpies by 0.05 eV per atom and volumes by 1.5% on average. Its competing phases and elements may have used any of our builds. Put on one zero, their energies agreed within 0.13 meV per atom in nine of ten, but about one magnetic run in fifty ended in another state."}, "notes": ["A learned potential took the relaxation's first steps, and DFT finished it. No distortion of lower symmetry was looked for, except any that an order of spins or orbitals brings, so the crystal may be unstable against one.", "The hull is built from a list of measured and predicted phases of these elements, in the same method. Most of those were relaxed by a learned potential and then loosely by DFT, which in a few left the potential's cell as it was.", "In our tests the cohesive energies of 22 transition metals missed by 0.4 eV per atom on average, and a compound carries its elements' errors in proportion.", "The states at the Fermi level are averaged over about 0.1 eV.", "The formation energy is relative to hcp Y (ferromagnetic in r²SCAN, unlike the real metal; the moments lower that metal by about 40 meV per Y atom) and hcp Mg.", "r²SCAN can give a metal moments that are too large, or that the real one lacks, and can choose the wrong order."], "caution": "Some of these results are doubtful; see the notes after them.", "values": {"formation_energy_eV_per_atom": -0.044, "energy_above_hull_meV_per_atom": 68, "cohesive_energy_eV_per_atom": 2.96, "band_gap_eV": 0.0, "states_at_fermi_level_per_eV_per_atom": 0.83, "unenhanced_sommerfeld_coefficient_mJ_per_K2_per_mol_of_atoms": 1.95, "density_g_per_cm3": 3.34, "volume_Å3_per_atom": 28.15, "magnetic_order": "antiferromagnetic", "kind_of_order_is_decided_in_this_method": false, "net_moment_μB_per_formula_unit": 0.0, "dimensions_of_bonding": 3, "is_polar": false, "nearest_neighbours_Å": {"Mg–Mg": 3.11, "Y–Mg": 3.41}, "neighbours": {"Y": "4 Mg at 3.41 Å and 8 Y (4 at 3.50 and 4 at 3.61 Å) [cuboctahedron]", "Mg": "8 Mg (4 at 3.11 and 4 at 3.50 Å) and 4 Y at 3.41 Å [cuboctahedron]"}, "lowest_mixture_of_other_formulas": [{"formula": "YMg2", "space_group": "P6_3/mmc", "share_of_atoms": 0.5, "formation_energy_eV_per_atom": -0.108, "structure_is_from": "the Materials Project"}, {"formula": "Y2Mg", "space_group": "Cmcm", "share_of_atoms": 0.5, "formation_energy_eV_per_atom": -0.066, "structure_is_from": "the Materials Project"}], "energy_above_that_mixture_meV_per_atom": 43}, "measured": ["Measured on YMg (Pm-3m): formation enthalpy -25.2 kJ/mol (powder).", "Measured on YMg (Pm-3m): formation enthalpy -25.2 kJ/mol, or -0.1306 eV/atom (powder).", "Measured on YMg (Pm-3m): volume 27.37 Å³/atom (diffraction).", "Measured on YMg (Pm-3m): volume 27.65 Å³/atom (diffraction)."], "structure": {"origin_choice": 2, "cell": {"a": 3.5, "c": 9.195}, "sites": [["Y", "2c", 0.25, 0.25, 0.1428], ["Mg", "2c", 0.25, 0.25, 0.6025]], "relaxed_in": "r²SCAN", "before_relaxation": {"source": "a calculated one from the Alexandria database", "space_group": "P4/nmm", "origin_choice": 2, "cell": {"a": 3.478, "c": 9.238}, "sites": [["Y", "2c", 0.25, 0.25, 0.141], ["Mg", "2c", 0.25, 0.25, 0.6048]]}}, "notes_on_the_results": {"notes": ["The crystal lies 68 meV per atom above another structure of this formula, a measured one (COD 1539461) in space group Pm-3m. That structure has a formation energy of −0.112 eV per atom and 27.6 Å³ per atom, and is listed with 2 atoms in its primitive cell. On its own mesh of k-points, that structure's gap is zero in r²SCAN.", "The magnetic order is undecided, since the lowest states are too close to rank with confidence.", "In its magnetic order, a distortion strains the crystal by up to 0.3%, which is averaged out in the structure that is given."]}, "run_times": {"relaxation_and_ground_state": ["The learned potential PET-MAD, first guess at the structure, which DFT may not use (4 atoms): 7 s on 4 vCPUs (AMD EPYC).", "r²SCAN single point, 7 runs: from 4 s (4 atoms, 384 k-points, light settings) to 12 s (4 atoms, 512 k-points, spin-polarised, light settings) on 4 vCPUs (Intel Xeon), summing to 61 s.", "r²SCAN single point, 4 runs (spin-polarised): from 8 s (8 atoms, 192 k-points, light settings) to 16 s (16 atoms, 96 k-points, light settings) on 16 vCPUs (Intel Xeon), summing to 55 s.", "r²SCAN relaxation (4 atoms, 384 k-points, spin-polarised, 5 steps): 19 s on 4 vCPUs (Intel Xeon).", "r²SCAN relaxation, 6 runs (spin-polarised): from 27 s (16 atoms, 90 k-points, 5 steps) to 99 s (16 atoms, 512 k-points, 4 steps) on 16 vCPUs (Intel Xeon), summing to 4.2 min.", "r²SCAN single point (4 atoms, 384 k-points, spin-polarised, light settings): 30 s on 4 vCPUs (Intel Xeon).", "r²SCAN single point with band energies (16 atoms, 512 k-points, bands at 120 k-points, spin-polarised): 84 s on 16 vCPUs (Intel Xeon).", "Together these used 1.9 vCPU-hours."]}}